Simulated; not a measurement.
{"material": "amorphous SiO₂/largely crystalline HfO₂ with an oxide layer of 50% Ba and 50% Li", "family": "dipole layers between amorphous silica and largely crystalline hafnia", "design": {"dopant": "Li", "codopant": "Ba", "share": 50}, "added_cations_1e14_per_cm2": {"Ba": 3.63, "Li": 3.63}, "method": "Learned potentials made this structure. NEP89 quenched the two films, and PET-MAD relaxed them, and then, with every mass set to 25 u, melted the middle of the stack at 5000 K, held it at 3200 K for 4.5 ps, cooled it to 1400 K in 9 ps and then to 100 K, and relaxed it. r²SCAN at 500 eV (PAW, Γ point, dipole correction) then relaxed it for up to 12 steps, towards 0.12 eV/Å. Atoms tagged 0 stayed where the potentials put them, and those tagged 2 moved as one body. The undoped stacks' and crystalline oxides' values were calculated beforehand in the DFT code, with the same PAW files. A threshold shift is the vacuum step of a blank, which is the same stack with a layer of HfO₂, less this stack's.", "check_against_measurements": "This method missed its check: for six elements, differences between mean shifts were 0.32 V off, where 0.25 was allowed and predicting no change gives 0.44. That supports a large change's direction, and not its size. The other quantities are unchecked. No measured shift was compared for Ba. No measured shift was compared for Li.", "limits": "There is no silicon channel, gate metal or fixed charge, and the layer was put at the interface by hand. The potentials have no explicit long-range electrostatics. PET-MAD's energies favour large dipoles more than r²SCAN's do, so it probably exaggerates differences between layers. The slab's free faces can set its gap. The melt's height is fixed by an assumed volume for each oxide, which the added thickness mostly repeats.", "note": "This is one small glass. Its step scatters from glass to glass by 0.6 to 1.2 V, depending on the layer, so only the mean of many is a prediction. A state's shares are as the DFT code divides it among the atoms, and another division would give other shares.", "zero_of_the_shifts": "The blank only adds HfO₂ to HfO₂, which should shift nothing, yet its vacuum step lies 0.26 ± 0.05 V from that of the stack with no layer, for an unknown cause. So the zero of these shifts is unsure by about that much, and those from the blank were mostly more negative than the measured ones.", "threshold_shift_of_all_cells_V": {"mean": -1.158, "standard_error": 0.077, "cells": 126, "mean_from_the_stack_with_no_layer": -0.893}, "r2SCAN": {"vacuum_step_hafnia_less_silica_eV": -0.733, "slab_gap_eV": 4.448, "highest_filled_state_shares": {"O": 0.94, "Si": 0.03, "Hf": 0.0, "Ba": 0.02, "Li": 0.0}, "lowest_empty_state_shares": {"O": 0.63, "Si": 0.16, "Hf": 0.03, "Ba": 0.14, "Li": 0.03}, "threshold_shift_V": -0.912, "largest_force_left_eV_per_angstrom": 0.043, "dopants": {"Ba": {"effective_coordination_number": 5.38, "oxygen_bond_angstrom": 2.682, "share_of_its_oxygens_on_Si": 0.67, "share_of_its_oxygens_on_Hf": 0.62}, "Li": {"effective_coordination_number": 2.82, "oxygen_bond_angstrom": 1.902, "share_of_its_oxygens_on_Si": 0.5, "share_of_its_oxygens_on_Hf": 0.58}}, "Si_O_Si_bridges": 41, "oxygens_on_one_Si": 14, "O_O_bonds": 0}, "structure_from_the_learned_potentials": {"cell_angstrom": [10.5, 10.5, 29.0], "elements": "O O O O O O Si Si Si O O O Si O Si Si Si Si O O O O O Si O O O Si O O Si O O O Si O O O Si O O Si O O O O O Si Si O Si O O O O O Si O O Si O Si O Si Si Si O O Si O O O O Hf Hf O Hf Hf O O Hf O O O Hf O O O O O O O Hf O Hf O O O O O Hf Hf O O O Hf Hf Hf O Hf O Hf O O O Hf O Hf O O O O O Hf O O O O O Hf O O Hf O Hf O O O Hf O O Hf Hf O O Ba Li Ba O O O Ba Li Ba Li O O Li", "tags": "11001100000011010001100001110101101101101100000100001011100001010101011112222112122221212122212121222122211211112112121221211112221211111111221211111111111111", "positions_angstrom": [[1.04, 7.292, 11.502], [3.719, 5.059, 10.809], [2.245, 6.961, 6.227], [9.739, 0.756, 5.441], [10.246, 1.315, 10.511], [7.908, 10.275, 9.516], [4.377, 3.445, 7.009], [8.325, 4.834, 6.789], [2.793, 5.748, 7.156], [3.972, 4.904, 6.376], [1.731, 2.239, 9.079], [9.006, 8.667, 5.768], [6.897, 0.658, 15.344], [6.429, 0.072, 13.806], [6.05, 4.673, 9.017], [8.728, 0.84, 10.489], [5.438, 9.182, 6.845], [8.047, 7.608, 6.566], [8.058, 1.578, 7.212], [6.275, 2.192, 12.207], [3.672, 7.652, 10.813], [2.16, 9.079, 7.978], [0.265, 2.458, 7.017], [9.608, 6.411, 8.8], [4.755, 3.789, 8.569], [6.659, 4.261, 10.487], [2.954, 6.488, 13.134], [1.295, 0.972, 10.123], [3.973, 8.956, 6.17], [0.452, 4.765, 12.078], [6.451, 1.424, 7.089], [8.032, 2.277, 10.262], [3.14, 4.794, 15.034], [10.213, 9.863, 7.648], [10.337, 6.223, 11.722], [2.708, 9.085, 12.672], [1.187, 9.284, 5.57], [5.633, 6.212, 9.471], [7.315, 3.804, 15.764], [9.506, 5.06, 7.902], [9.41, 6.155, 10.362], [2.415, 6.182, 14.658], [5.422, 9.258, 8.488], [1.712, 4.614, 7.627], [3.032, 2.526, 6.895], [6.487, 8.022, 6.439], [5.645, 2.652, 6.377], [4.034, 6.309, 9.916], [9.346, 2.083, 6.351], [3.34, 6.514, 8.468], [2.411, 8.58, 6.442], [6.914, 4.845, 7.636], [8.755, 4.503, 15.521], [8.411, 7.38, 8.174], [0.946, 9.841, 9.908], [8.227, 0.36, 11.977], [2.551, 7.646, 12.047], [0.404, 7.352, 8.571], [8.251, 6.157, 5.852], [1.647, 2.975, 7.65], [6.047, 0.08, 6.286], [6.648, 0.589, 12.289], [5.942, 1.275, 8.622], [7.406, 3.171, 11.44], [10.173, 9.781, 6.027], [6.251, 10.364, 9.414], [8.738, 3.546, 5.867], [5.773, 10.379, 11.028], [0.667, 8.96, 8.592], [6.182, 4.658, 14.987], [2.44, 1.043, 11.196], [7.015, 2.288, 15.15], [3.946, 1.202, 18.654], [1.83, 4.391, 22.027], [8.828, 4.385, 22.033], [0.079, 0.25, 21.735], [0.084, 6.975, 23.128], [7.021, 7.728, 19.391], [3.546, 9.238, 17.839], [7.082, 5.5, 21.748], [8.662, 10.488, 18.09], [7.082, 0.251, 21.742], [5.333, 5.831, 23.559], [0.063, 2.972, 21.544], [3.58, 1.722, 23.128], [0.839, 3.205, 14.467], [1.829, 0.582, 23.545], [5.309, 9.358, 19.941], [5.327, 3.019, 23.513], [0.134, 9.772, 17.966], [1.839, 8.275, 23.491], [3.598, 8.224, 21.54], [0.075, 1.723, 23.127], [1.6, 1.757, 19.342], [3.588, 6.977, 23.128], [3.121, 3.781, 17.557], [8.834, 8.272, 23.505], [1.864, 6.963, 19.134], [1.834, 5.835, 23.551], [1.822, 3.022, 23.494], [5.334, 9.637, 22.024], [0.093, 8.097, 19.315], [8.83, 0.577, 23.553], [3.583, 0.251, 21.733], [5.338, 8.273, 23.503], [7.161, 2.956, 19.299], [5.351, 10.341, 18.162], [5.333, 4.386, 22.036], [2.757, 7.37, 15.683], [3.428, 2.999, 19.361], [1.847, 9.412, 19.931], [10.048, 4.594, 13.945], [5.325, 0.576, 23.551], [8.748, 4.188, 19.829], [8.838, 9.39, 19.844], [7.078, 1.723, 23.135], [1.851, 4.208, 19.965], [8.829, 9.636, 22.026], [3.679, 2.174, 14.516], [8.837, 5.829, 23.557], [3.588, 2.972, 21.547], [0.086, 4.283, 17.873], [3.586, 5.499, 21.743], [2.005, 0.181, 18.226], [7.221, 3.741, 17.414], [5.12, 6.871, 19.327], [7.043, 9.12, 17.952], [8.821, 3.02, 23.511], [7.076, 2.97, 21.55], [1.832, 9.641, 22.02], [9.173, 1.778, 18.849], [0.08, 5.498, 21.742], [3.502, 7.995, 19.512], [1.952, 1.084, 16.471], [0.087, 3.082, 19.416], [5.339, 3.758, 19.732], [8.94, 6.822, 19.698], [8.239, 0.183, 16.072], [2.398, 2.947, 15.719], [7.218, 6.43, 17.816], [0.078, 8.222, 21.542], [7.086, 6.977, 23.135], [9.0, 5.618, 18.042], [7.088, 8.221, 21.545], [5.573, 0.243, 16.168], [2.679, 3.381, 12.192], [3.446, 9.998, 11.238], [6.749, 6.104, 12.637], [10.188, 7.103, 17.542], [6.808, 1.117, 18.705], [0.786, 5.998, 14.729], [3.352, 9.993, 14.869], [1.673, 5.251, 18.354], [4.842, 5.773, 16.939], [5.33, 2.979, 14.32], [8.23, 3.905, 12.588], [9.269, 6.464, 12.925], [0.785, 7.35, 16.122]]}, "structure_after_r2SCAN": {"cell_angstrom": [10.5, 10.5, 29.0], "elements": "O O O O O O Si Si Si O O O Si O Si Si Si Si O O O O O Si O O O Si O O Si O O O Si O O O Si O O Si O O O O O Si Si O Si O O O O O Si O O Si O Si O Si Si Si O O Si O O O O Hf Hf O Hf Hf O O Hf O O O Hf O O O O O O O Hf O Hf O O O O O Hf Hf O O O Hf Hf Hf O Hf O Hf O O O Hf O Hf O O O O O Hf O O O O O Hf O O Hf O Hf O O O Hf O O Hf Hf O O Ba Li Ba O O O Ba Li Ba Li O O Li", "tags": "11001100000011010001100001110101101101101100000100001011100001010101011112222112122221212122212121222122211211112112121221211112221211111111221211111111111111", "positions_angstrom": [[0.809, 7.3, 11.509], [3.736, 5.014, 10.847], [2.245, 6.961, 6.227], [9.739, 0.756, 5.441], [10.209, 1.268, 10.544], [7.884, 10.28, 9.542], [4.377, 3.445, 7.009], [8.325, 4.834, 6.789], [2.793, 5.748, 7.156], [3.972, 4.904, 6.376], [1.731, 2.239, 9.079], [9.006, 8.667, 5.768], [6.46, 0.623, 15.29], [6.144, 0.034, 13.734], [6.05, 4.673, 9.017], [8.676, 0.837, 10.545], [5.438, 9.182, 6.845], [8.047, 7.608, 6.566], [8.058, 1.578, 7.212], [6.123, 2.16, 12.116], [3.501, 7.576, 10.819], [2.16, 9.079, 7.978], [0.265, 2.458, 7.017], [9.608, 6.411, 8.8], [4.755, 3.789, 8.569], [6.625, 4.259, 10.48], [2.657, 6.454, 13.128], [1.265, 0.976, 10.133], [3.973, 8.956, 6.17], [0.19, 4.778, 12.124], [6.451, 1.424, 7.089], [8.022, 2.289, 10.304], [2.694, 4.672, 14.928], [10.213, 9.863, 7.648], [10.096, 6.235, 11.746], [2.528, 9.06, 12.604], [1.187, 9.284, 5.57], [5.595, 6.204, 9.49], [6.861, 3.778, 15.683], [9.506, 5.06, 7.902], [9.298, 6.129, 10.324], [2.041, 6.109, 14.622], [5.422, 9.258, 8.488], [1.712, 4.614, 7.627], [3.032, 2.526, 6.895], [6.487, 8.022, 6.439], [5.645, 2.652, 6.377], [3.99, 6.27, 9.933], [9.346, 2.083, 6.351], [3.34, 6.514, 8.468], [2.411, 8.58, 6.442], [6.914, 4.845, 7.636], [8.288, 4.526, 15.494], [8.411, 7.38, 8.174], [0.963, 9.842, 9.902], [8.101, 0.371, 12.016], [2.34, 7.612, 12.017], [0.404, 7.352, 8.571], [8.251, 6.157, 5.852], [1.647, 2.975, 7.65], [6.047, 0.08, 6.286], [6.498, 0.571, 12.259], [5.942, 1.275, 8.622], [7.285, 3.142, 11.444], [10.173, 9.781, 6.027], [6.23, 10.36, 9.408], [8.738, 3.546, 5.867], [5.694, 10.329, 10.986], [0.667, 8.96, 8.592], [5.734, 4.604, 14.87], [2.388, 1.072, 11.224], [6.584, 2.252, 15.09], [3.352, 1.127, 18.573], [1.222, 4.296, 21.933], [8.219, 4.29, 21.939], [-0.53, 0.155, 21.641], [-0.525, 6.88, 23.034], [6.449, 7.672, 19.294], [2.971, 9.194, 17.729], [6.473, 5.405, 21.654], [8.082, 10.434, 18.048], [6.473, 0.156, 21.648], [4.724, 5.736, 23.465], [-0.546, 2.876, 21.45], [2.971, 1.627, 23.034], [0.36, 3.127, 14.438], [1.22, 0.487, 23.451], [4.711, 9.298, 19.837], [4.718, 2.924, 23.418], [-0.457, 9.717, 17.91], [1.23, 8.18, 23.397], [2.989, 8.129, 21.446], [-0.534, 1.628, 23.033], [0.992, 1.692, 19.236], [2.98, 6.882, 23.034], [2.536, 3.691, 17.482], [8.226, 8.177, 23.411], [1.29, 6.89, 19.035], [1.226, 5.74, 23.457], [1.213, 2.926, 23.4], [4.725, 9.541, 21.93], [-0.488, 8.023, 19.217], [8.222, 0.482, 23.459], [2.974, 0.156, 21.639], [4.73, 8.178, 23.409], [6.582, 2.897, 19.22], [4.774, 10.287, 18.066], [4.724, 4.291, 21.942], [2.406, 7.248, 15.689], [2.83, 2.909, 19.291], [1.262, 9.332, 19.835], [9.653, 4.564, 13.936], [4.716, 0.481, 23.457], [8.155, 4.135, 19.743], [8.223, 9.3, 19.763], [6.469, 1.628, 23.041], [1.255, 4.131, 19.874], [8.221, 9.541, 21.932], [3.234, 2.075, 14.49], [8.228, 5.734, 23.463], [2.979, 2.877, 21.453], [-0.489, 4.225, 17.789], [2.977, 5.404, 21.649], [1.42, 0.114, 18.142], [6.684, 3.71, 17.324], [4.541, 6.814, 19.233], [6.461, 9.069, 17.861], [8.212, 2.925, 23.417], [6.467, 2.874, 21.456], [1.223, 9.546, 21.926], [8.559, 1.733, 18.786], [-0.529, 5.402, 21.648], [2.922, 7.936, 19.404], [1.401, 0.986, 16.372], [-0.51, 3.028, 19.331], [4.742, 3.69, 19.621], [8.367, 6.754, 19.597], [7.779, 0.131, 16.03], [1.914, 2.834, 15.66], [6.657, 6.399, 17.705], [-0.531, 8.127, 21.448], [6.477, 6.882, 23.04], [8.431, 5.566, 17.934], [6.479, 8.126, 21.451], [5.103, 0.216, 16.066], [2.408, 3.446, 12.201], [3.328, 9.989, 11.238], [6.412, 6.071, 12.648], [9.626, 7.052, 17.437], [6.21, 1.065, 18.632], [0.409, 5.983, 14.686], [2.879, 9.917, 14.858], [1.109, 5.159, 18.277], [4.344, 5.584, 16.935], [4.865, 2.922, 14.332], [8.023, 3.857, 12.658], [8.947, 6.48, 12.86], [0.392, 7.247, 16.133]]}, "run_times": ["melt and quench of 2 cells with the learned potential PET-MAD, 64 runs (158 atoms): 1,966 to 4,964 s each on 4 vCPUs (AMD EPYC, Intel Xeon).", "r²SCAN relaxation, 126 runs (158 atoms): 101 to 1,729 s each on 16 vCPUs (AMD EPYC, Intel Xeon).", "HSE06 single point, 4 runs (158 atoms): 410 to 620 s each on 16 vCPUs (AMD EPYC)."]}